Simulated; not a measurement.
{"formula": "CsNaTe", "space_group": "P4/nmm", "property": "point defect", "of": {"defect": "Sb on Te's site"}, "method": {"name": "r²SCAN+rVV10 supercell at one k-point, searched from several starting structures in PBEsol, corrected for its size, and set against HSE06's band edges", "program": "VASP 6.6.1, with our DFT code for the band edges and the permittivity, and pydefect 0.10.1 for the correction", "known_error": "Twenty-four acceptors' levels were 0.26 eV from measured ones on average, and mostly too deep; formation energies were 0.5 eV off for Schottky and Frenkel pairs, nearly all in halides, and a like calculation of neutral oxygen vacancies was 0.8 eV off."}, "notes": ["Charges from +3 to −1 were calculated, in a supercell of 48 atoms whose images lie 13.6 Å apart. There, at one mean-value k-point, away from Γ, VASP relaxed 19 defect structures with PBEsol, and then, with r²SCAN+rVV10, the best at each charge that the defect held. A relaxation stops, often at its first step in the second functional, once it is predicted to gain under 4 meV more in the first or 8 meV in the second, and that gain is counted. One that runs out of steps may have up to 50 meV left. The size correction (after Kumagai and Oba) uses a static permittivity of 7.3 to 7.6 by axis.", "Each charge's spin was chosen at a k-point that splits degenerate levels, and in PBEsol unless another came close there, so a higher one may be the true one. Only the nearest neighbours are listed, so longer bonds may be left out. HSE06 often makes so wide a gap too narrow, by a few tenths of an eV or, in the widest, by over 2 eV, so levels may lie further from one edge or both than is given, and one just inside the true gap may be missed. The edges' error also passes into the formation energies of charged states, and of those with a shallow or localised carrier.", "The remaining notes are on the crystal's structure and ground state.", "The gap in r²SCAN+rVV10 is typically 20 to 30% too narrow, by our tests.", "With spin–orbit coupling a gap in r²SCAN+rVV10 is usually too narrow, so it needn't be nearer the real one than the gap without."], "caution": "Some of these results are doubtful; see the notes after them.", "values": {"host_band_gap_eV": 2.9, "stable_charges": [1, 0, -1], "transition_levels": [{"charges": "+1/0", "above_valence_band_eV": 0.48, "below_conduction_band_eV": 2.42}, {"charges": "0/-1", "above_valence_band_eV": 1.46, "below_conduction_band_eV": 1.44}], "formation_energy_with_fermi_level_at_valence_band_top_eV": {"+2": 0.36, "+1": 0.19, "0": 0.66, "-1": 2.12}, "formation_energy_with_fermi_level_in_mid_gap_eV": 0.66, "growth_for_these_energies": {"favours_the_defect": "most", "chemical_potentials_from_elements_at_0_K_eV": {"Sb": -0.68, "Te": -2.62}, "in_equilibrium_with": ["solid Cs₅Sb₄ (structure by analogy)", "solid Cs₂Sb from the Materials Project", "solid Na₃Sb from the Materials Project"]}, "unpaired_electrons": {"+1": 2, "0": 1, "-1": 0}, "capture_of_a_carrier": {"charge_before": -1, "captures": "hole", "zero_phonon_line_eV": 1.46, "relaxation_energy_eV": 0.41, "mean_phonon_energy_meV": 17, "huang_rhys_factor": 24.6, "classical_barrier_to_nonradiative_capture_eV": 0.66, "emission_peak_if_radiative_eV": 1.05, "emission_width_at_300_K_eV": 0.35}}, "structure": {"origin_choice": 2, "cell": {"a": 5.278, "c": 8.508}, "sites": [["Cs", "2c", 0.25, 0.25, 0.3449], ["Na", "2a", 0.75, 0.25, 0], ["Te", "2c", 0.25, 0.25, 0.7998]], "relaxed_in": "r²SCAN+rVV10", "starting_structure": "a calculated one from the Materials Project"}, "ground_state": {"method": "r²SCAN+rVV10", "program": "our DFT code", "energy_above_hull_meV_per_atom": 0, "magnetic_order": "none"}, "notes_on_the_results": {"notes": ["Aligned by the mean electrostatic potential, HSE06's valence-band top lies 0.28 eV below r²SCAN+rVV10's, and its conduction-band bottom 0.02 eV above r²SCAN+rVV10's, whose gap is 2.59 eV with the supercell's settings. These values leave out spin–orbit coupling, which narrows the ground state's gap by 0.25 eV. Unless it is said below, a deep level stays put while those edges move, so its depth changes by that edge's shift.", "At a charge of −1, it has 4 Na at 3.10 Å and 5 Cs at 3.77 to 3.86 Å, where Te had 4 Na at 3.14 Å and 5 Cs at 3.87 to 3.93 Å. At a charge of 0, with one unpaired electron and 75% of the atoms' spin on one Sb, it has 4 Na at 3.20 Å and 5 Cs at 3.89 to 3.97 Å, where Te had 4 Na at 3.14 Å and 5 Cs at 3.87 to 3.93 Å. At a charge of +1, with two unpaired electrons and 69% of the atoms' spin on one Sb, it has 4 Na at 3.22 Å and 5 Cs at 4.06 to 4.12 Å, where Te had 4 Na at 3.14 Å and 5 Cs at 3.87 to 3.93 Å.", "At a charge of −1 the defect can capture a hole from the valence-band top, which frees 1.46 eV. The atoms then move, by 3.5 amu^½ Å in mass-weighted distance, and give 0.41 eV to phonons, so the emission peaks at 1.05 eV. Of that relaxation, 0.19 eV is the correction for the cell's size, mostly for the ions' polarisation beyond it. The motion and its forces are only those within the cell. By the forces that set off that motion, the phonons' mean energy is 17 meV, and so the Huang–Rhys factor is 25. That makes the band 0.20 eV wide at half its height in the cold, and 0.35 eV at 300 K. The two states' parabolas cross 0.66 eV up, which is the classical barrier to capture without light. Any error in HSE06's gap passes into these energies. Stiff modes rule the phonons' mean energy, so the Huang–Rhys factor is a lower bound. In our tests in GaN, this method's emission peaks were 0.15 to 0.9 eV too low.", "With the Fermi level at the valence-band top, the formation energy is 1.69 eV at a charge of +3. By these runs that charge is never stable, and in a larger cell the defect may not keep it.", "With the Fermi level less than 0.77 eV below the conduction-band bottom its energy is below zero, so it would form until it had pushed the Fermi level back.", "The remaining notes are on the crystal's structure and ground state.", "Learned potentials relaxed some other structures of this formula and put them higher, and DFT didn't calculate them, so one may still be lower."]}, "run_times": {"this_property": ["Our DFT code, r²SCAN single point, 2 runs (6 atoms): 7 s (36 k-points) and 8 s (150 k-points) on 4 vCPUs (AMD EPYC).", "Our DFT code, r²SCAN single point with band energies, 2 runs (6 atoms, 36 k-points): 8 s (bands at 12 k-points) and 12 s (bands at 46 k-points) on 4 vCPUs (AMD EPYC).", "Our DFT code, HSE06 single point with band energies (6 atoms, 75 k-points, bands at 2 k-points): 43 s on 16 vCPUs (Intel Xeon).", "Our DFT code, r²SCAN single point with band energies (6 atoms, 72 k-points, bands at 4 k-points): 13 s on 4 vCPUs (Intel Xeon).", "Our DFT code, r²SCAN DFPT Γ-point phonons, permittivity and Born charges with their ground state (6 atoms, 64 k-points, further k-points of its own for the field's response): 15 s on 16 vCPUs (AMD EPYC).", "pydefect, finite-size charge corrections, 22 runs: 2 to 4 s each on 4 vCPUs (Intel Xeon), summing to 62 s.", "Its runs, timed or not, include those on the perfect crystal, and any on an element, but not those behind its hull of competing phases."]}}